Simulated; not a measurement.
{"formula": "Pb2GdTaO6", "space_group": "C2/m", "property": "magnetic ground state among collinear orders", "method": {"name": "r²SCAN", "program": "dft", "known_error": "On compounds whose moments are Gd's in our tests, it told rightly whether a magnet has a net moment or is an antiferromagnet in 74 of 88, and gave a net moment to 14 of the 68 antiferromagnets. Its competing phases and elements may have used any of our builds. Put on one zero, their energies agreed within 0.13 meV per atom in nine of ten, but about one magnetic run in fifty ended in another state."}, "notes": ["The moments are spins alone, and a site's is that within a sphere whose radius is about 0.4 of its atom's shortest bond.", "The values with spin–orbit coupling rest on a further run, with no atom moved and the spins started along c. All the others leave it out.", "The gap in r²SCAN is typically 20 to 30% too narrow, by our tests.", "With spin–orbit coupling a gap in r²SCAN is usually too narrow, so it needn't be nearer the real one than the gap without."], "caution": "Some of these results are doubtful; see the notes after them.", "structure": {"cell": {"a": 10.061, "b": 5.882, "c": 6.027, "beta": 124.7}, "sites": [["Pb", "4i", 0.2446, 0, 0.716], ["Gd", "2a", 0, 0, 0], ["Ta", "2d", 0, 0.5, 0.5], ["O", "4i", 0.2714, 0, 0.187], ["O", "8j", 0.0557, 0.2607, 0.3273]], "relaxed_in": "r²SCAN", "starting_structure": "a calculated one from the Open Quantum Materials Database"}, "values": {"magnetic_order": "ferromagnetic", "kind_of_order_is_decided_in_this_method": false, "net_moment_μB_per_formula_unit": 7.0, "magnetisation_T": 0.56, "site_moments_μB": {"Gd": 6.85}, "with_spin_orbit": {"sizes_of_spin_moments_μB": {"Gd": 6.82}, "net_spin_moment_μB_per_formula_unit": 6.97}, "without_it_on_the_same_k_points": {"sizes_of_spin_moments_μB": {"Gd": 6.85}, "net_spin_moment_μB_per_formula_unit": 7.0}}, "ground_state": {"method": "r²SCAN", "program": "dft", "energy_above_hull_meV_per_atom": 69}, "notes_on_the_results": {"notes": ["The lowest orders that were compared lie within 1 meV per magnetic atom of each other, so in this method the crystal would order only below about 10 K, if at all, unless other pairs of spins couple more strongly.", "The magnetic order is undecided, since the lowest states are too close to rank with confidence. One of them has opposed spins and no net moment, and the values are for another.", "This is the lowest state found from six collinear starts. With the full k-points, and relaxed only where that promised a gain, the best other state, in which the share of Gd–Gd pairs that are opposed is all at 5.83 Å, none at 5.98 Å and all at 6.03 Å, lies within 0.1 meV per Gd of it."]}}